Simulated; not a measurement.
{"material": "amorphous SiO₂/largely crystalline HfO₂ with an oxide layer of 50% P and 50% W", "family": "dipole layers between amorphous silica and largely crystalline hafnia", "design": {"dopant": "W", "codopant": "P", "share": 50}, "added_cations_1e14_per_cm2": {"P": 3.63, "W": 3.63}, "method": "Learned potentials made this structure. NEP89 quenched the two films, and PET-MAD relaxed them, and then, with every mass set to 25 u, melted the middle of the stack at 5000 K, held it at 3200 K for 4.5 ps, cooled it to 1400 K in 9 ps and then to 100 K, and relaxed it. r²SCAN at 500 eV (PAW, Γ point, dipole correction) then relaxed it for up to 12 steps, towards 0.12 eV/Å. Atoms tagged 0 stayed where the potentials put them, and those tagged 2 moved as one body. The undoped stacks' and crystalline oxides' values were calculated beforehand in the DFT code, with the same PAW files. A threshold shift is the vacuum step of a blank, which is the same stack with a layer of HfO₂, less this stack's. In trials with P alone, no chain of bonds joined the silica to the hafnia in 3 of 16 cells. The shift of such a cell is that of two separate faces with the oxide between them, and not of a bonded gate stack.", "check_against_measurements": "This method missed its check: for six elements, differences between mean shifts were 0.32 V off, where 0.25 was allowed and predicting no change gives 0.44. That supports a large change's direction, and not its size. The other quantities are unchecked. No measured shift was compared for P. No measured shift was compared for W.", "limits": "There is no silicon channel, gate metal or fixed charge, and the layer was put at the interface by hand. The potentials have no explicit long-range electrostatics. PET-MAD's energies favour large dipoles more than r²SCAN's do, so it probably exaggerates differences between layers. The slab's free faces can set its gap. The melt's height is fixed by an assumed volume for each oxide, which the added thickness mostly repeats.", "note": "This is one small glass. Its step scatters from glass to glass by 0.6 to 1.2 V, depending on the layer, so only the mean of many is a prediction. A state's shares are as the DFT code divides it among the atoms, and another division would give other shares.", "zero_of_the_shifts": "The blank only adds HfO₂ to HfO₂, which should shift nothing, yet its vacuum step lies 0.26 ± 0.05 V from that of the stack with no layer, for an unknown cause. So the zero of these shifts is unsure by about that much, and those from the blank were mostly more negative than the measured ones.", "threshold_shift_of_all_cells_V": {"mean": -0.335, "standard_error": 0.097, "cells": 124, "mean_from_the_stack_with_no_layer": -0.058}, "r2SCAN": {"vacuum_step_hafnia_less_silica_eV": -0.04, "slab_gap_eV": 2.575, "highest_filled_state_shares": {"O": 0.95, "Si": 0.0, "Hf": 0.05, "W": 0.0, "P": 0.0}, "lowest_empty_state_shares": {"O": 0.39, "Si": 0.01, "Hf": 0.02, "W": 0.57, "P": 0.01}, "threshold_shift_V": -1.578, "largest_force_left_eV_per_angstrom": 0.182, "dopants": {"P": {"effective_coordination_number": 3.96, "oxygen_bond_angstrom": 1.538, "share_of_its_oxygens_on_Si": 0.25, "share_of_its_oxygens_on_Hf": 0.69}, "W": {"effective_coordination_number": 4.7, "oxygen_bond_angstrom": 1.852, "share_of_its_oxygens_on_Si": 0.15, "share_of_its_oxygens_on_Hf": 0.65}}, "Si_O_Si_bridges": 44, "oxygens_on_one_Si": 8, "O_O_bonds": 0}, "structure_from_the_learned_potentials": {"cell_angstrom": [10.5, 10.5, 31.0], "elements": "O O O O O O Si Si O Si Si O Si Si O O O Si O O O O O Si O Si O O O O O O Si O O Si Si Si O Si O O O O Si O O O Si O O Si Si Si O Si O O O Si O Si O O O Si O O O Si O O O Hf O Hf O O Hf O O O O O Hf Hf O O O O O O Hf O Hf O O O O Hf O O O O O O Hf Hf Hf Hf O O Hf O O O Hf Hf O O O Hf O O O Hf Hf Hf O Hf O O O Hf Hf O O Hf O O O O O Hf W O O O O O P O O O O O O W P P W O O O O O O P O W O O O O", "tags": "010010110101110000001111100001100101110110010101000011100010001111111111211221122212122212112112111122211112121122222122212122222121121112112111111111111111111111111111111111", "positions_angstrom": [[6.141, 8.973, 7.712], [0.779, 3.359, 13.171], [9.391, 1.949, 9.472], [10.166, 5.298, 6.666], [1.148, 7.668, 10.169], [6.963, 2.756, 8.825], [8.339, 3.205, 9.608], [0.321, 10.133, 12.215], [1.742, 6.793, 5.894], [3.288, 10.324, 10.653], [8.683, 5.002, 7.272], [9.455, 0.292, 11.516], [6.322, 7.138, 11.873], [8.887, 7.92, 13.447], [5.403, 3.307, 6.867], [3.148, 7.397, 8.071], [1.824, 9.548, 8.395], [3.17, 6.574, 6.666], [3.683, 3.306, 8.845], [4.172, 9.455, 9.462], [4.504, 0.146, 11.739], [7.94, 4.381, 13.597], [5.776, 7.583, 10.378], [3.276, 2.709, 10.268], [3.434, 6.083, 10.398], [0.199, 6.823, 6.416], [8.494, 9.266, 6.988], [4.538, 7.1, 5.938], [6.724, 8.22, 5.417], [2.903, 1.198, 9.913], [0.398, 2.086, 15.51], [7.877, 6.436, 7.051], [0.592, 8.653, 8.982], [2.038, 3.504, 10.91], [10.077, 9.801, 9.466], [9.069, 0.422, 9.935], [2.17, 6.845, 11.113], [4.993, 1.555, 12.454], [7.638, 0.006, 9.226], [3.847, 7.931, 13.448], [4.329, 1.322, 13.986], [3.407, 5.007, 6.918], [8.854, 4.558, 8.846], [1.27, 5.754, 11.916], [5.357, 8.448, 6.355], [9.287, 6.444, 14.065], [4.016, 9.436, 6.697], [7.631, 5.499, 15.774], [8.147, 7.855, 6.206], [7.968, 3.675, 6.587], [6.979, 1.038, 6.879], [7.304, 10.127, 7.7], [0.102, 2.074, 13.941], [5.05, 6.103, 10.161], [9.028, 2.104, 13.503], [4.506, 4.257, 7.834], [0.11, 7.644, 7.818], [5.345, 5.358, 8.747], [6.522, 2.029, 12.768], [3.329, 9.028, 8.146], [9.567, 7.525, 5.438], [6.842, 2.643, 7.215], [8.129, 3.388, 11.204], [1.762, 10.006, 11.361], [2.513, 3.815, 15.51], [7.889, 2.948, 12.75], [5.881, 5.562, 11.524], [10.194, 8.722, 12.868], [5.407, 7.712, 13.09], [1.791, 4.26, 12.317], [2.927, 7.877, 12.129], [0.707, 0.67, 13.383], [10.208, 3.629, 25.581], [4.439, 8.339, 21.61], [10.223, 10.391, 21.883], [10.206, 10.319, 24.056], [4.957, 9.201, 23.768], [6.728, 5.104, 21.88], [6.311, 4.339, 16.913], [4.956, 6.479, 23.569], [4.957, 3.95, 23.759], [6.705, 3.63, 25.579], [6.024, 7.828, 16.516], [8.456, 9.204, 23.763], [5.135, 1.021, 21.159], [6.706, 5.068, 24.049], [10.209, 6.435, 25.521], [10.204, 1.186, 25.533], [5.042, 9.49, 20.076], [1.456, 9.2, 23.764], [8.151, 8.668, 14.712], [7.368, 2.811, 17.391], [1.456, 7.727, 25.153], [3.434, 10.323, 21.935], [4.864, 4.736, 21.004], [8.458, 3.954, 23.767], [7.85, 8.408, 17.857], [6.313, 5.552, 18.445], [5.935, 10.236, 17.636], [3.833, 9.876, 18.201], [4.964, 1.228, 23.572], [8.457, 6.482, 23.566], [3.204, 8.875, 25.583], [6.724, 10.47, 21.995], [4.78, 2.857, 21.455], [3.149, 5.234, 21.886], [7.322, 1.044, 18.276], [1.457, 2.48, 25.158], [8.466, 6.041, 21.39], [4.956, 7.728, 25.156], [4.698, 3.081, 17.146], [10.192, 5.235, 22.058], [10.209, 5.066, 24.05], [3.207, 6.433, 25.525], [1.461, 6.477, 23.567], [10.205, 8.877, 25.58], [3.206, 10.314, 24.055], [6.136, 7.462, 18.735], [6.706, 6.436, 25.524], [6.707, 8.878, 25.582], [8.458, 1.234, 23.572], [1.527, 9.77, 21.072], [1.458, 3.947, 23.763], [0.338, 9.383, 19.467], [3.208, 3.627, 25.58], [3.208, 5.065, 24.05], [8.456, 7.732, 25.151], [4.958, 2.482, 25.154], [3.209, 1.185, 25.524], [8.501, 0.882, 21.303], [1.453, 1.227, 23.575], [6.902, 1.686, 20.164], [2.341, 2.744, 17.953], [6.707, 10.32, 24.057], [0.814, 3.57, 16.747], [4.182, 7.874, 18.272], [8.494, 10.284, 19.552], [8.457, 2.481, 25.158], [3.712, 0.243, 16.226], [2.128, 6.527, 19.365], [6.711, 1.187, 25.532], [4.333, 1.54, 19.048], [7.739, 7.556, 20.186], [1.371, 6.05, 21.253], [2.512, 6.803, 17.652], [10.122, 7.374, 20.818], [8.859, 4.737, 19.884], [5.124, 6.844, 20.549], [1.321, 5.61, 16.974], [3.869, 5.795, 16.69], [3.807, 2.856, 18.37], [3.168, 4.551, 13.15], [9.627, 2.489, 20.668], [5.89, 10.181, 14.999], [2.49, 10.358, 19.479], [2.093, 8.436, 17.151], [2.481, 7.983, 21.434], [3.676, 4.996, 14.933], [4.394, 0.048, 14.904], [10.004, 3.7, 19.779], [9.388, 8.352, 19.288], [3.665, 9.403, 14.139], [10.012, 7.303, 18.097], [7.834, 7.583, 12.238], [4.009, 4.088, 19.275], [3.311, 6.813, 14.46], [0.864, 4.333, 20.103], [8.697, 5.159, 14.756], [10.071, 3.224, 18.309], [7.146, 9.215, 16.223], [8.266, 0.105, 16.694], [4.41, 2.694, 11.461], [5.325, 4.382, 14.941], [9.842, 4.429, 15.381]]}, "structure_after_r2SCAN": {"cell_angstrom": [10.5, 10.5, 31.0], "elements": "O O O O O O Si Si O Si Si O Si Si O O O Si O O O O O Si O Si O O O O O O Si O O Si Si Si O Si O O O O Si O O O Si O O Si Si Si O Si O O O Si O Si O O O Si O O O Si O O O Hf O Hf O O Hf O O O O O Hf Hf O O O O O O Hf O Hf O O O O Hf O O O O O O Hf Hf Hf Hf O O Hf O O O Hf Hf O O O Hf O O O Hf Hf Hf O Hf O O O Hf Hf O O Hf O O O O O Hf W O O O O O P O O O O O O W P P W O O O O O O P O W O O O O", "tags": "010010110101110000001111100001100101110110010101000011100010001111111111211221122212122212112112111122211112121122222122212122222121121112112111111111111111111111111111111111", "positions_angstrom": [[6.141, 8.973, 7.712], [0.673, 3.423, 13.106], [9.391, 1.949, 9.472], [10.166, 5.298, 6.666], [1.143, 7.668, 10.142], [6.963, 2.756, 8.825], [8.34, 3.205, 9.606], [0.316, 10.177, 12.194], [1.742, 6.793, 5.894], [3.277, 10.339, 10.636], [8.683, 5.002, 7.272], [9.43, 0.314, 11.507], [6.317, 7.201, 11.812], [8.873, 7.981, 13.35], [5.403, 3.307, 6.867], [3.148, 7.397, 8.071], [1.824, 9.548, 8.395], [3.17, 6.574, 6.666], [3.683, 3.306, 8.845], [4.172, 9.455, 9.462], [4.516, 0.203, 11.679], [7.906, 4.449, 13.534], [5.755, 7.587, 10.307], [3.208, 2.713, 10.238], [3.415, 6.052, 10.356], [0.199, 6.823, 6.416], [8.494, 9.266, 6.988], [4.538, 7.1, 5.938], [6.724, 8.22, 5.417], [2.875, 1.196, 9.87], [0.327, 2.147, 15.458], [7.877, 6.436, 7.051], [0.592, 8.653, 8.982], [1.942, 3.484, 10.849], [10.077, 9.801, 9.466], [9.069, 0.423, 9.932], [2.175, 6.852, 11.072], [4.95, 1.63, 12.388], [7.638, 0.006, 9.226], [3.844, 8.004, 13.339], [4.182, 1.428, 13.863], [3.407, 5.007, 6.918], [8.854, 4.558, 8.846], [1.242, 5.787, 11.86], [5.357, 8.448, 6.355], [9.277, 6.506, 13.95], [4.016, 9.436, 6.697], [7.553, 5.703, 15.628], [8.147, 7.855, 6.206], [7.968, 3.675, 6.587], [6.979, 1.038, 6.879], [7.304, 10.127, 7.7], [0.04, 2.126, 13.895], [5.034, 6.102, 10.157], [8.959, 2.131, 13.482], [4.506, 4.257, 7.834], [0.11, 7.644, 7.818], [5.345, 5.358, 8.747], [6.467, 2.1, 12.729], [3.329, 9.028, 8.146], [9.567, 7.525, 5.438], [6.842, 2.643, 7.215], [8.111, 3.413, 11.184], [1.749, 10.04, 11.341], [2.438, 3.89, 15.396], [7.843, 3.001, 12.732], [5.86, 5.612, 11.532], [10.207, 8.754, 12.808], [5.417, 7.83, 13.01], [1.72, 4.276, 12.247], [2.978, 7.947, 11.978], [0.688, 0.743, 13.333], [10.117, 3.916, 25.336], [4.348, 8.626, 21.42], [10.157, 10.62, 21.63], [10.115, 10.606, 23.811], [4.866, 9.488, 23.524], [6.621, 5.441, 21.656], [6.196, 4.565, 16.745], [4.865, 6.766, 23.325], [4.866, 4.236, 23.515], [6.614, 3.917, 25.334], [5.934, 8.067, 16.338], [8.365, 9.491, 23.518], [5.108, 1.327, 20.963], [6.615, 5.355, 23.805], [10.118, 6.722, 25.276], [10.113, 1.473, 25.288], [5.008, 9.732, 19.831], [1.364, 9.486, 23.519], [8.092, 8.762, 14.552], [7.317, 3.07, 17.103], [1.365, 8.014, 24.908], [3.386, 10.599, 21.669], [4.784, 5.064, 20.759], [8.366, 4.241, 23.522], [7.76, 8.656, 17.653], [6.142, 5.78, 18.303], [5.962, 10.579, 17.428], [3.895, 10.233, 18.109], [4.873, 1.515, 23.327], [8.365, 6.768, 23.322], [3.112, 9.162, 25.338], [6.656, 10.721, 21.753], [4.985, 3.193, 21.188], [3.051, 5.48, 21.645], [7.439, 1.308, 18.006], [1.365, 2.767, 24.913], [8.383, 6.28, 21.159], [4.865, 8.015, 24.911], [4.611, 3.281, 17.054], [10.108, 5.467, 21.811], [10.118, 5.353, 23.805], [3.116, 6.72, 25.28], [1.37, 6.763, 23.322], [10.114, 9.163, 25.335], [3.115, 10.6, 23.81], [5.999, 7.707, 18.519], [6.615, 6.723, 25.279], [6.616, 9.164, 25.337], [8.366, 1.521, 23.327], [1.454, 10.024, 20.81], [1.367, 4.234, 23.518], [0.355, 9.428, 19.22], [3.117, 3.914, 25.335], [3.116, 5.352, 23.805], [8.365, 8.018, 24.907], [4.867, 2.769, 24.909], [3.118, 1.472, 25.28], [8.448, 1.105, 21.078], [1.362, 1.514, 23.33], [6.896, 1.866, 19.864], [2.254, 2.826, 17.835], [6.616, 10.606, 23.812], [0.73, 3.645, 16.68], [4.001, 8.198, 17.964], [8.564, 10.529, 19.301], [8.366, 2.768, 24.914], [3.628, 0.347, 16.083], [1.96, 6.873, 19.164], [6.62, 1.474, 25.287], [4.258, 1.81, 18.982], [7.639, 7.779, 19.948], [1.274, 6.306, 21.015], [2.414, 6.948, 17.431], [10.001, 7.611, 20.641], [8.73, 4.929, 19.662], [4.981, 7.147, 20.302], [1.301, 5.598, 16.916], [3.839, 5.913, 16.491], [3.694, 3.08, 18.256], [3.123, 4.536, 13.027], [9.562, 2.751, 20.586], [5.814, 10.354, 14.801], [2.386, 10.637, 19.206], [1.717, 8.289, 16.632], [2.414, 8.257, 21.234], [3.62, 5.039, 14.803], [4.306, 0.151, 14.763], [9.887, 3.906, 19.61], [9.302, 8.549, 19.056], [3.603, 9.468, 14.03], [9.821, 7.4, 17.909], [7.838, 7.643, 12.121], [3.786, 4.338, 19.123], [3.265, 6.841, 14.258], [0.745, 4.584, 19.824], [8.644, 5.265, 14.675], [9.913, 3.27, 18.192], [7.098, 9.428, 16.026], [8.283, 0.28, 16.407], [4.362, 2.75, 11.394], [5.281, 4.435, 14.78], [9.751, 4.52, 15.338]]}, "run_times": ["melt and quench of 2 cells with the learned potential PET-MAD, 64 runs (174 atoms): 2,220 to 6,675 s each on 4 vCPUs (AMD EPYC, Intel Xeon).", "r²SCAN relaxation, 128 runs (174 atoms): 137 to 687 s each on 16 vCPUs (AMD EPYC, Intel Xeon).", "HSE06 single point, 4 runs (174 atoms): 412 to 804 s each on 16 vCPUs (AMD EPYC, Intel Xeon)."]}